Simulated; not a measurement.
{"material": "amorphous Si₄₉Y₂₉Sc₂₂ oxide", "family": "silicate, aluminate and oxynitride glasses", "design": {"Al": 0, "Mg": 0, "Sr": 0, "La": 0, "Y": 29, "Sc": 22, "Ta": 0, "Ti": 0, "nitrogen": 0}, "nominal_atomic_percent": {"Si": 17.85, "Y": 10.56, "Sc": 8.02, "O": 63.57}, "method": "A learned potential (a NEP fitted to r²SCAN) cooled 16 melts of about 398 atoms from 3792 K at 7 K/ps in LAMMPS. Anions were kept from pairing in the melts, and any percentage of N in the name is of the anions. The densities and neighbours are the potential's, at 300 K, over the 16 that stayed amorphous. The mean coordination counts the anions around a cation, which lie within 2.75 Å of Sc, 2.1 Å of Si and 3 Å of Y. The neighbours are counted in the same way. The rest are means over small cells, which the potential quenched faster. r²SCAN in the DFT code relaxed the atoms without spin, in a cell whose volume the potential had set, and HSE06 was run on the result. A gap lies between a cell's highest filled and lowest empty levels at Γ, so tail and defect states count. The formation energy is from the elements' crystals and O₂ and N₂ molecules, with no correction. The quench is many orders of magnitude faster than any real melt's, and the glass has no hydrogen or pores, so a deposited film may be denser or lighter. This composition may crystallise or unmix when it is really melted.", "check_against_measurements": {"summary": "This method's density was compared with 56 measurements on bulk silicate, aluminate and oxynitride glasses, of which 23 were new after the potential's last refit. It was 4% low on average and 11% low at worst, in the only glass with Ta, and a change between two glasses was off by 3.7% (root mean square). Only one glass had Ti, and every one with nitrogen also had Mg, Sr, Sc, Y or La. The number density is the same quantity over the known mean mass, so it has the same errors. No deposited film was compared, and nor was any gap, formation energy or coordination number.", "properties": {"density": {"bar": "met", "least_change_taken_as_resolved": "8%"}, "number density": {"bar": "met", "least_change_taken_as_resolved": "8%"}}}, "density_g_per_cm3": {"mean": 3.524, "standard_error": 0.01}, "atoms_per_nm3": {"mean": 75.301, "standard_error": 0.211}, "mean_coordination": {"mean": 5.171, "standard_error": 0.012}, "formation_energy_ev_per_atom": {"mean": -3.339, "standard_error": 0.009}, "r2scan_gap_ev": {"mean": 4.689, "standard_error": 0.103}, "hse06_gap_ev": {"mean": 5.873, "standard_error": 0.069}, "each_glass_density_g_per_cm3": [3.557, 3.54, 3.593, 3.579, 3.465, 3.465, 3.518, 3.507, 3.499, 3.494, 3.455, 3.538, 3.536, 3.536, 3.559, 3.539], "neighbours": {"Sc": {"O": {"number": 5.744, "distance_angstrom": 2.157}}, "Si": {"O": {"number": 4.006, "distance_angstrom": 1.635}}, "Y": {"O": {"number": 6.703, "distance_angstrom": 2.373}}}, "small_cells": {"asked": 6, "relaxed": 6, "with_hse06": 6, "whose_relaxation_ended_early": 0, "with_crystalline_order": 0}, "run_times": ["a learned potential's quench at 7 K/ps in LAMMPS, 4 melts to a run, 4 runs (398 atoms): 3,616 to 4,483 s each on 4 vCPUs (AMD EPYC).", "a learned potential's quench of 6 small cells in LAMMPS (77 atoms): 231 s on 4 vCPUs (AMD EPYC).", "r²SCAN relaxation, 6 runs (77 to 82 atoms): 24 to 97 s each on 16 vCPUs (AMD EPYC, Intel Xeon).", "r²SCAN single point, 6 runs (77 to 82 atoms): 14 to 30 s each on 16 vCPUs (AMD EPYC, Intel Xeon).", "HSE06 single point, 6 runs (77 to 82 atoms): 11 to 49 s each on 16 vCPUs (AMD EPYC, Intel Xeon)."]}